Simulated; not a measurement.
{"conductor": "Ru (hcp)", "grain_boundary": "asymmetric 68° boundary (-2 1 1 3)/(-2 1 1 -8)", "series": ["Asymmetric high-angle grain boundaries in Ru (hcp)"], "method_of_the_energies": "Plane-wave PAW DFT in our DFT code, at 0 K, without vibrations or spin–orbit coupling. The periodic cell has 256 atoms, and two boundaries about 16 Å apart, which an inversion makes alike. r²SCAN relaxed its atoms (to 0.015 eV/Å, on a coarser mesh, and without the program's test for saddles) and its third vector. The energies are single points on a mesh of 20 k-points in the whole zone, in a single layer along the normal, with a Gaussian smearing of 0.15 eV extrapolated to none, and with the search for lower electronic states on. Those in PBEsol and RPBE are on r²SCAN's structures, scaled evenly to each method's own bulk volume. The plane waves fade out smoothly around 450 eV in r²SCAN, 450 eV in PBEsol and 450 eV in RPBE. The boundary's energy is the excess over the perfect crystal, strained as each grain is, on the same k-points in the plane, so that much of their error cancels.", "method_of_the_resistance": "Landauer transmission at zero bias between two semi-infinite perfect crystals, from plane-wave PAW DFT in our DFT code, in r²SCAN, PBEsol and LAK (the meta-GGA of Lebeda, Aschebrock and Kümmel), all on one structure. The junction's potential comes from a slab of 372 atoms, with about 15 Å or more of each crystal, k-points that span 38 Å or more, a Gaussian smearing of 0.1 eV and no search for lower electronic states. Each crystal's potential comes from a bulk run of its own. The plane waves fade out smoothly around 450 eV in r²SCAN, 360 eV in PBEsol and 570 eV in LAK. The conductance per area, G, is averaged over the electrons' energies at 300 K, with the atoms at rest, and is summed over 42 inequivalent k-points in r²SCAN, on a fixed mesh of 10×8. With G₁ and G₂ the perfect crystals' ballistic conductances, the specific resistance is 1/G − (1/G₁ + 1/G₂)/2, a formula that takes the arriving electrons' directions to be randomised. 1 fΩ m² is 10⁻¹⁵ Ω m². The junction is one boundary of the periodic cell, cut midway to the next on each side, and not relaxed again. The program's second, refined self-consistent run was left out.", "structure_found_by": "Learned potentials only proposed the structures. 2 independent searches, and one more from their best, made 1,539 trials on the learned NEP89 and PET-MAD-XS, many with annealing, that varied the grains' slide and the boundary's number of atoms. The learned PET-MAD ranked the best. r²SCAN relaxed 5 candidates, and this is the lowest that ended soundly, as the relaxation's mesh ranked them. No larger repeat was tried, and the search kept the boundary to a layer about 10 Å thick.", "tests": "These tests began from our usual meshes, which have a single layer of k-points along the normal. We tested one randomly drawn high-angle boundary in each of nine conductors, in r²SCAN. Grains about 1.7 times as thick changed the energy by at most 3%. Outside MoSi2, they changed the resistance by 4% in Cu and by under 2% in the rest. In six, 18 Å of each crystal in place of 11, and a finer sum over k-points, each changed the resistance by under 1%. MoSi2's changed by 7% with a longer slab and by 2% with a finer sum. Searches twice as long, from other seeds, changed the energy by at most 1.9% for eight boundaries in elemental metals and eight in compounds, but two of their resistances by 5 and 9%. For one boundary each in CoAl, RhAl, IrAl, NiSi and NiSi2, 22 Å of each crystal in place of 15 changed the resistance by at most 0.4%, though a crystal's potential had strayed by up to 0.5 eV. On 15 ordered grain boundaries in 11 conductors, 25 Å of each crystal in the slab changed the resistance by at most 0.5%. As a second code, SIESTA with TBtrans repeated 21 of our smaller general boundaries and faults in PBEsol, on the same structures and by the same formula. Of those, 9 had guests, and all were drawn at random. Our DFT code's whole resistance differed from SIESTA's by a median 0.9%, and by at most 19%.", "lab_check": "This method missed its lab check. As a share of what measured polycrystals show for each boundary crossed, which is itself uncertain by up to twofold, the median resistance of three to five clean general boundaries was about 110% in Al, 30% in Cu and 30% in Ni. Against less certain measurements it was about 110% in Ag, 50% in Au and 90% in Mo. In Zn the search gave too few boundaries to compare. Earlier studies by this method missed too, as real boundaries in bulk metals resisted more than the calculated ones. These energies haven't been compared with measurements.", "geometry": {"chosen": "At random, from the boundaries with unlike planes on the two sides that fit a small periodic cell, are turned by over 15° and lie over 10° from a symmetric one. It stands for a general boundary, but isn't a draw from a real film's.", "lower grain": {"plane": "(-2 1 1 3)", "along_x": "[0 -1 1 0]"}, "upper grain": {"plane": "(-2 1 1 -8)", "along_x": "[0 -1 1 0]"}, "disorientation_deg": 68, "that_smallest_equivalent_rotation's_axis_from_the_boundary's_normal_deg": 90, "largest_strain_of_either_grain_in_the_plane_percent": 0.61, "r²SCAN_lattice_constants_A": [2.704, 2.704, 4.262]}, "energy_J_m2": {"r²SCAN": 2.13, "PBEsol": 2.27, "RPBE": 1.94}, "resistance": {"r²SCAN": {"specific_resistance_fOhm_m2": 0.68, "conductance_per_fOhm_m2": 0.7971, "perfect_crystal's_ballistic_conductance_per_fOhm_m2": {"lower grain": 1.75, "upper grain": 1.73}, "percent_of_channels_reflected": {"lower grain": 54.5, "upper grain": 54.0}, "percent_that_must_reflect_for_want_of_a_channel_at_the_same_wavevector_of_this_cell": {"lower grain": 4.0, "upper grain": 3.0}, "change_in_the_resistance_on_every_other_k_point_percent": 1.0}, "PBEsol": {"specific_resistance_fOhm_m2": 0.683, "conductance_per_fOhm_m2": 0.7941, "perfect_crystal's_ballistic_conductance_per_fOhm_m2": {"lower grain": 1.74, "upper grain": 1.73}, "percent_of_channels_reflected": {"lower grain": 54.5, "upper grain": 54.0}, "percent_that_must_reflect_for_want_of_a_channel_at_the_same_wavevector_of_this_cell": {"lower grain": 4.0, "upper grain": 3.0}, "change_in_the_resistance_on_every_other_k_point_percent": 1.5}, "LAK": {"specific_resistance_fOhm_m2": 0.684, "conductance_per_fOhm_m2": 0.7958, "perfect_crystal's_ballistic_conductance_per_fOhm_m2": {"lower grain": 1.75, "upper grain": 1.74}, "percent_of_channels_reflected": {"lower grain": 54.6, "upper grain": 54.2}, "percent_that_must_reflect_for_want_of_a_channel_at_the_same_wavevector_of_this_cell": {"lower grain": 4.0, "upper grain": 3.0}, "change_in_the_resistance_on_every_other_k_point_percent": 1.0}}, "its_range_across_methods_as_percent_of_their_mean": 0.5, "resistivity_that_one_such_boundary_across_a_line_every_10_nm_would_add_uOhm_cm": {"r²SCAN": 6.8, "PBEsol": 6.83, "LAK": 6.84}, "resistance_over_that_of_a_wall_that_scatters_every_electron_at_random": {"r²SCAN": 1.2, "PBEsol": 1.2, "LAK": 1.2}, "copper_by_the_same_methods": {"of": "the mean of six asymmetric high-angle grain boundaries", "specific_resistance_fOhm_m2": {"r²SCAN": 0.185, "PBEsol": 0.184, "LAK": 0.19}, "this_one's_over_that": {"r²SCAN": 3.7, "PBEsol": 3.7, "LAK": 3.6}}, "another_form_of_this_boundary": {"about": "In r²SCAN, the next form, as the relaxation's mesh ranked them.", "energy_J_m2": 2.22, "specific_resistance_fOhm_m2": 0.697}, "the_boundary": {"about": "In r²SCAN, against the perfect crystal with as many atoms. An atom is disturbed if its dozen or so nearest neighbours lie, as a root mean square, over 0.26 Å from their places on either side.", "repeat's_area_A2": 109.6, "excess_volume_A3_per_A2": 0.3, "disturbed_atoms_per_nm2": 31.0, "thickness_of_their_layer_A": 4.1, "change_in_pairs_within_3.24_A_per_nm2": {"Ru–Ru": -14.6}, "shortest_distances_A": {"Ru–Ru": {"here": 2.3, "in_the_bulk": 2.64}}, "roomiest_hole's_distance_to_its_atoms_A": {"here": 2.21, "in_the_bulk": 1.89}}, "structure": {"repeat_in_the_plane_A": [[9.3673, 0.0, 0.0], [0.0, 11.6968, 0.0]], "lower_crystal": {"fills_the_heights_below_A": 0.0, "vectors_A": [[-4.6836, 0.0, 0.0], [-2.3418, -5.8484, 0.0], [-2.3418, -0.9261, 0.9815]], "atoms_A": [["Ru", 6.635, 4.618, -0.245], ["Ru", 7.416, 7.079, 0.245]]}, "atoms_between_A": [["Ru", 2.73, 7.076, 0.246], ["Ru", 7.414, 7.076, 0.246], ["Ru", 5.072, 1.234, 0.259], ["Ru", 0.388, 1.234, 0.259], ["Ru", 6.629, 9.543, 0.737], ["Ru", 1.945, 9.543, 0.737], ["Ru", 4.285, 3.696, 0.762], ["Ru", 8.968, 3.696, 0.762], ["Ru", 2.741, 0.316, 1.226], ["Ru", 7.425, 0.316, 1.226], ["Ru", 0.395, 6.158, 1.233], ["Ru", 5.079, 6.158, 1.233], ["Ru", 8.99, 8.611, 1.683], ["Ru", 4.306, 8.611, 1.683], ["Ru", 1.951, 2.766, 1.712], ["Ru", 6.634, 2.766, 1.712], ["Ru", 5.069, 11.076, 2.204], ["Ru", 0.385, 11.076, 2.204], ["Ru", 2.717, 5.22, 2.207], ["Ru", 7.401, 5.22, 2.207], ["Ru", 1.953, 7.693, 2.724], ["Ru", 6.637, 7.693, 2.724], ["Ru", 8.973, 1.839, 2.735], ["Ru", 4.29, 1.839, 2.735], ["Ru", 2.778, 10.146, 3.114], ["Ru", 7.462, 10.146, 3.114], ["Ru", 0.408, 4.298, 3.205], ["Ru", 5.091, 4.298, 3.205], ["Ru", 8.956, 6.759, 3.651], ["Ru", 4.272, 6.759, 3.651], ["Ru", 6.606, 0.919, 3.675], ["Ru", 1.922, 0.919, 3.675], ["Ru", 5.028, 9.233, 4.17], ["Ru", 0.344, 9.233, 4.17], ["Ru", 2.7, 3.367, 4.199], ["Ru", 7.383, 3.367, 4.199], ["Ru", 6.663, 5.831, 4.721], ["Ru", 1.979, 5.831, 4.721], ["Ru", 8.99, 11.676, 4.733], ["Ru", 4.307, 11.676, 4.732], ["Ru", 7.458, 8.272, 5.219], ["Ru", 2.774, 8.271, 5.219], ["Ru", 0.366, 2.449, 5.304], ["Ru", 5.049, 2.449, 5.304], ["Ru", 6.626, 10.696, 5.425], ["Ru", 1.943, 10.696, 5.425], ["Ru", 8.934, 4.956, 5.514], ["Ru", 4.251, 4.956, 5.514], ["Ru", 0.409, 7.426, 6.035], ["Ru", 7.382, 1.533, 6.036], ["Ru", 2.699, 1.533, 6.036], ["Ru", 5.093, 7.426, 6.035], ["Ru", 4.321, 9.897, 6.76], ["Ru", 9.005, 9.897, 6.76], ["Ru", 6.987, 3.944, 6.784], ["Ru", 2.305, 3.944, 6.785], ["Ru", 2.718, 6.729, 7.533], ["Ru", 7.402, 6.728, 7.533], ["Ru", 2.017, 11.209, 7.671], ["Ru", 6.701, 11.209, 7.671], ["Ru", 5.161, 5.466, 7.68], ["Ru", 0.478, 5.465, 7.68], ["Ru", 9.094, 0.756, 7.788], ["Ru", 4.411, 0.756, 7.789], ["Ru", 6.685, 2.003, 8.462], ["Ru", 2.001, 2.003, 8.462], ["Ru", 5.112, 7.903, 8.485], ["Ru", 0.428, 7.903, 8.485], ["Ru", 9.006, 3.267, 8.799], ["Ru", 4.323, 3.267, 8.799], ["Ru", 7.49, 9.085, 8.862], ["Ru", 2.806, 9.085, 8.862], ["Ru", 5.069, 10.415, 9.385], ["Ru", 0.386, 10.416, 9.385], ["Ru", 2.067, 4.557, 9.39], ["Ru", 6.75, 4.557, 9.39], ["Ru", 4.3, 5.859, 9.955], ["Ru", 8.983, 5.859, 9.955], ["Ru", 2.839, 0.004, 9.98], ["Ru", 7.523, 0.004, 9.98], ["Ru", 0.429, 1.264, 10.345], ["Ru", 5.113, 1.264, 10.345], ["Ru", 6.703, 7.093, 10.349], ["Ru", 2.02, 7.093, 10.349], ["Ru", 2.806, 2.53, 10.866], ["Ru", 7.489, 2.53, 10.866], ["Ru", 9.0, 8.382, 10.898], ["Ru", 4.317, 8.382, 10.898], ["Ru", 5.126, 3.786, 11.328], ["Ru", 0.443, 3.786, 11.328], ["Ru", 2.0, 9.638, 11.344], ["Ru", 6.684, 9.638, 11.344], ["Ru", 7.45, 5.061, 11.87], ["Ru", 2.766, 5.061, 11.87], ["Ru", 9.052, 10.907, 11.885], ["Ru", 4.368, 10.907, 11.885], ["Ru", 0.445, 6.333, 12.359], ["Ru", 5.128, 6.333, 12.359], ["Ru", 1.994, 0.486, 12.368], ["Ru", 6.678, 0.486, 12.368], ["Ru", 9.036, 1.743, 12.854], ["Ru", 4.353, 1.743, 12.854], ["Ru", 2.768, 7.587, 12.859], ["Ru", 7.452, 7.587, 12.859], ["Ru", 6.682, 3.005, 13.334], ["Ru", 1.999, 3.005, 13.334], ["Ru", 0.441, 8.854, 13.345], ["Ru", 5.125, 8.854, 13.345], ["Ru", 4.345, 4.266, 13.844], ["Ru", 9.028, 4.266, 13.844], ["Ru", 2.776, 10.114, 13.86], ["Ru", 7.46, 10.114, 13.86], ["Ru", 2.0, 5.54, 14.337], ["Ru", 6.683, 5.539, 14.337], ["Ru", 0.439, 11.391, 14.344], ["Ru", 5.122, 11.391, 14.344], ["Ru", 9.025, 6.798, 14.838], ["Ru", 4.342, 6.798, 14.838], ["Ru", 7.467, 0.955, 14.838], ["Ru", 2.783, 0.954, 14.838], ["Ru", 2.002, 8.068, 15.33], ["Ru", 6.686, 8.068, 15.33], ["Ru", 5.121, 2.216, 15.332], ["Ru", 0.438, 2.216, 15.332], ["Ru", 7.461, 3.486, 15.813], ["Ru", 2.777, 3.486, 15.814], ["Ru", 4.343, 9.335, 15.822], ["Ru", 9.026, 9.335, 15.822]], "upper_crystal": {"fills_the_heights_above_A": 16.071, "vectors_A": [[-4.6836, 0.0, 0.0], [0.0, -11.6968, 0.0], [2.3418, 1.2655, 0.4948]], "atoms_A": [["Ru", 4.342, 9.334, 15.824], ["Ru", 5.121, 8.855, 13.35]]}}, "run_times": ["r²SCAN relaxation of the bulk, in our DFT code (2 atoms): 11 s on 16 vCPUs (AMD EPYC).", "r²SCAN relaxation of the two strained crystals, in our DFT code (2 atoms): 19 s on one H100.", "search for the boundary's low forms, on the learned potentials NEP89, PET-MAD-XS and PET-MAD, 3 runs: 2,059 to 2,268 s each on 32 vCPUs (AMD EPYC, Intel Xeon).", "r²SCAN relaxation of a form of the boundary, in our DFT code, 5 runs (252 to 262 atoms): 18 to 23 s each on one H100.", "r²SCAN single points of the grains' perfect crystals, in our DFT code, 2 runs (2 atoms): 7 to 17 s each on one H100.", "r²SCAN single point of the bicrystal, in our DFT code, 2 runs (256 to 262 atoms): 81 to 97 s each on one H100.", "PBEsol relaxation of the bulk, in our DFT code (2 atoms): 8 s on 16 vCPUs (AMD EPYC).", "PBEsol single point of the bicrystal, in our DFT code (256 atoms): 53 s on one H100.", "PBEsol single points of the grains' perfect crystals, in our DFT code (2 atoms): 11 s on one H100.", "RPBE relaxation of the bulk, in our DFT code (2 atoms): 9 s on 16 vCPUs (AMD EPYC).", "RPBE single point of the bicrystal, in our DFT code (256 atoms): 53 s on one H100.", "RPBE single points of the grains' perfect crystals, in our DFT code (2 atoms): 12 s on one H100.", "r²SCAN transmission in our DFT code, 2 runs (372 to 377 atoms): 296 to 306 s each on one H100.", "PBEsol transmission in our DFT code (372 atoms): 300 s on one H100.", "LAK transmission in our DFT code (372 atoms): 479 s on one H100."]}